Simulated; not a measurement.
{"formula": "In2AsP", "space_group": "P-4m2", "property": "effective masses", "method": {"name": "r²SCAN+rVV10 without spin–orbit coupling or phonons, as the bare bands' conductivity masses, averaged over each edge's carriers at 300 K", "program": "The DFT code and BoltzTraP2 26.3.1", "known_error": "In our tests against HSE06 with spin–orbit coupling, r²SCAN's mean masses were 8% off for the electrons of 12 semiconductors and 13% off for the holes of nine, which were mostly too light."}, "notes": ["A carrier's mass is the harmonic mean over directions.", "The distance to the next band is the least at one k-point, among the states within 0.1 eV of the edge.", "A density-of-states mass gives the effective density of states at 300 K, and can lie under the conductivity mass where a band isn't parabolic.", "Spin–orbit coupling on its heavy atoms can change the masses markedly.", "Spin–orbit coupling splits a degenerate valence top, and can make the holes' density-of-states mass lighter."], "caution": "The crystal's structure or ground state is in some doubt; see the notes after the results.", "structure": {"cell": {"a": 4.231, "c": 5.98}, "sites": [["In", "2g", 0, 0.5, 0.2578], ["As", "1a", 0, 0, 0], ["P", "1c", 0.5, 0.5, 0.5]], "relaxed_in": "r²SCAN+rVV10", "starting_structure": "a calculated one from the Materials Project"}, "values": {"electron_mass_mₑ": 0.05, "electron_masses_by_direction_mₑ": {"in the ab plane": 0.049, "along c": 0.05}, "electron_density_of_states_mass_mₑ": 0.045, "effective_density_of_conduction_states_at_300_K_per_cm3": 2.4e+17, "conduction_bottom_at": "Γ", "distance_to_the_next_conduction_band_eV": 1.21, "hole_mass_mₑ": 0.45, "hole_masses_by_direction_mₑ": {"in the ab plane": 0.44, "along c": 0.45}, "hole_density_of_states_mass_mₑ": 1.2, "effective_density_of_valence_states_at_300_K_per_cm3": 3.2e+19, "valence_top_at": "Γ", "distance_to_the_next_valence_band_eV": 0.0}, "ground_state": {"method": "r²SCAN+rVV10", "program": "dft", "energy_above_hull_meV_per_atom": 5, "magnetic_order": "none"}, "notes_on_the_results": {"notes": ["Two bands meet at the valence top.", "The remaining notes are on the crystal's structure and ground state.", "At its size, the gap in r²SCAN+rVV10 is typically 20 to 40% too narrow, by our tests, and can be under half the real one."]}, "run_times": {"this_property": ["r²SCAN+rVV10 single point with band energies, 6 runs (4 atoms, 216 k-points): from 6 s (bands at 60 k-points) to 13 s (bands at 320 k-points) on 4 vCPUs (AMD EPYC), summing to 60 s.", "BoltzTraP2, band interpolation and Boltzmann transport (4 atoms, 4 bands, 695 irreducible k-points): 24 s on 4 vCPUs (AMD EPYC).", "Together these used 5.6 vCPU-minutes."]}}